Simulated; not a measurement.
{"formula": "ScMg5", "space_group": "Cmmm", "property": "electric field gradients and quadrupole couplings", "method": {"name": "r²SCAN", "program": "dft", "known_error": "In our tests on 74 crystals, 83 quadrupole couplings of various elements lay typically 10% from the measured ones, and within 25% four times in five, though small ones can be far off."}, "notes": ["The gradients are for atoms at rest. Vzz is the tensor's principal value of largest size. A coupling is the size of eQVzz/h, for the isotope's tabulated quadrupole moment Q (Stone, IAEA, INDC(NDS)-0833, 2021). A site's number counts its element's sites in the structure's order."], "caution": "Some of these results are doubtful; see the notes after them.", "values": {"sites": {"Sc": {"Vzz_1e21_V_per_m2": -0.23, "asymmetry": 0.98, "isotope": "45Sc", "quadrupole_coupling_size_MHz": 1.24, "highest_NQR_line_MHz": 0.239}, "Mg1": {"Vzz_1e21_V_per_m2": 0.84, "asymmetry": 0.24, "isotope": "25Mg", "quadrupole_coupling_size_MHz": 4.04, "highest_NQR_line_MHz": 1.2}, "Mg2": {"Vzz_1e21_V_per_m2": 0.22, "asymmetry": 0.77, "isotope": "25Mg", "quadrupole_coupling_size_MHz": 1.06, "highest_NQR_line_MHz": 0.29}, "Mg3": {"Vzz_1e21_V_per_m2": -0.62, "asymmetry": 0.75, "isotope": "25Mg", "quadrupole_coupling_size_MHz": 2.99, "highest_NQR_line_MHz": 0.824}}}, "structure": {"cell": {"a": 4.444, "b": 13.188, "c": 4.672}, "sites": [["Sc", "2a", 0, 0, 0], ["Mg", "2c", 0.5, 0, 0.5], ["Mg", "4i", 0, 0.3292, 0], ["Mg", "4j", 0, 0.1644, 0.5]], "relaxed_in": "r²SCAN", "starting_structure": "a calculated one from the Alexandria database"}, "ground_state": {"method": "r²SCAN", "program": "dft", "energy_above_hull_meV_per_atom": 9, "magnetic_order": "none"}, "notes_on_the_results": {"notes": ["At Sc, a coarser mesh of k-points changes the gradient by 7%.", "At Mg1, Mg2 and Mg3, a coarser mesh of k-points may change the gradient by up to a quarter, or by 0.04 × 10²¹ V/m² where it is small.", "Where the asymmetry is near 1, Vzz's sign and axis say little."]}, "run_times": {"this_property": ["r²SCAN single point with electric field gradients (6 atoms, 3,000 k-points): 11 s on 16 vCPUs (AMD EPYC).", "r²SCAN single point with electric field gradients (6 atoms, 1,344 k-points): 18 s on 4 vCPUs (AMD EPYC).", "Together these used 4.1 vCPU-minutes."]}}